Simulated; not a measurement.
{"formula": "Cu2HfTe3", "space_group": "C2/m", "property": "infrared spectrum", "method": {"name": "r²SCAN, from the harmonic vibrations at Γ and the Born charges", "program": "dft", "known_error": "In our tests of r²SCAN on 200 measured infrared and Raman lines of 41 crystals, half of the frequencies were within 1.6% and nine in ten within 7%, soft ones worst, but no intensity was compared with a measurement."}, "notes": ["By symmetry, the optical modes are 12Ag + 6Bg, seen in Raman spectra alone; and 5Au + 10Bu, seen in infrared spectra alone.", "Only a few kinds of bond are examined in naming a mode's motion, so it may also stretch others.", "The lines are at their harmonic, transverse frequencies. Stability away from Γ wasn't calculated. Intensities are areas, averaged over directions and for a mole of the formula as it's written. A relative one has the largest as 100, and is null where symmetry forbids the line. Brackets give the direction of the field that is absorbed. Only the main shares of the kinetic energy are given.", "The remaining notes are on the crystal's structure and ground state.", "The ground state's two gaps alone don't show whether spin–orbit coupling has inverted the bands.", "r²SCAN puts Cu's and Ag's filled d levels too high, so such a compound's gap is typically 0.6 to 1.1 eV too narrow, and can close."], "caution": "Some of these results are doubtful; see the notes after them.", "values": {"infrared_active_lines": 15, "strongest_line_cm-1": null}, "structure": {"cell": {"a": 20.421, "b": 4.079, "c": 7.314, "beta": 98.89}, "sites": [["Cu", "4i", 0.0487, 0, 0.1492], ["Cu", "4i", 0.2859, 0, 0.5752], ["Hf", "4i", 0.3535, 0, 0.9469], ["Te", "4i", 0.0807, 0, 0.8226], ["Te", "4i", 0.2496, 0, 0.2176], ["Te", "4i", 0.4152, 0, 0.6389]], "relaxed_in": "r²SCAN", "starting_structure": "a measured one from the Crystallography Open Database"}, "ground_state": {"method": "r²SCAN", "program": "dft", "energy_above_hull_meV_per_atom": 0, "magnetic_order": "none"}, "notes_on_the_results": {"notes": ["In r²SCAN the gap is only 0.21 eV, under the 0.3 eV that we ask of an infrared spectrum. So the spectrum's numbers are only as calculated, and none but the number of lines counts as a value.", "The Born charges, as means over directions and each element's atoms, are 0.53 for Cu, 3.88 for Hf and −1.65 for Te. A line's dipole needn't follow from the mean Born charges, since their principal values run from 0.09 to 1.00 for Cu, from 2.65 to 5.88 for Hf and from −3.29 to −0.58 for Te.", "Spin–orbit coupling may invert the bands, and these values, which leave it out, could then be far off."]}, "run_times": {"this_property": ["r²SCAN DFPT Γ-point phonons, permittivity and Born charges with their ground state (12 atoms, 135 k-points, 375-point k-mesh for the density and further k-points of its own for the field's response): 7.6 min on 16 vCPUs (AMD EPYC)."]}}